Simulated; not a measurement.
{"formula": "Zr4N", "space_group": "Pm-3m", "property": "electric field gradients and quadrupole couplings", "method": {"name": "r²SCAN", "program": "dft", "known_error": "In our tests on 74 crystals, 83 quadrupole couplings of various elements lay typically 10% from the measured ones, and within 25% four times in five, though small ones can be far off."}, "notes": ["The gradients are for atoms at rest. Vzz is the tensor's principal value of largest size. A coupling is the size of eQVzz/h, for the isotope's tabulated quadrupole moment Q (Stone, IAEA, INDC(NDS)-0833, 2021). A site's number counts its element's sites in the structure's order."], "caution": "The crystal's structure or ground state is in some doubt; see the notes after the results.", "values": {"sites": {"Zr1": {"Vzz_1e21_V_per_m2": 0.0}, "Zr2": {"Vzz_1e21_V_per_m2": -13.9, "asymmetry": 0.0, "Vzz_axis": "along ⟨100⟩ (towards a neighbouring N)", "isotope": "91Zr", "quadrupole_coupling_size_MHz": 59.3, "highest_NQR_line_MHz": 17.8}, "N": {"Vzz_1e21_V_per_m2": 0.0}}}, "structure": {"cell": {"a": 4.562}, "sites": [["Zr", "1a", 0, 0, 0], ["Zr", "3c", 0, 0.5, 0.5], ["N", "1b", 0.5, 0.5, 0.5]], "relaxed_in": "r²SCAN", "starting_structure": "a calculated one from the Alexandria database"}, "ground_state": {"method": "r²SCAN", "program": "dft", "energy_above_hull_meV_per_atom": 43, "magnetic_order": "none"}, "notes_on_the_results": {"notes": ["The remaining notes are on the crystal's structure and ground state.", "The crystal lies 43 meV per atom above another structure of this formula, one from Alexandria in space group Cmce."]}, "run_times": {"this_property": ["r²SCAN single point with electric field gradients, 2 runs (5 atoms): 8 s (2,048 k-points) and 12 s (4,394 k-points) on 4 vCPUs (AMD EPYC)."]}}